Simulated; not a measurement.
{"formula": "PbGe(BO3)2", "space_group": "R-3", "property": "band gap", "method": {"name": "HSE06, without phonons or spin–orbit coupling, but for the values that name the coupling", "program": "dft", "known_error": "In our tests on 56 compounds of Tl, Pb or Bi, HSE06 without spin–orbit coupling missed the measured gap by 0.5 eV on average, and was usually too wide."}, "notes": ["HSE06's band edges were sought on its k-mesh, at points where the ground state's bands lie at or near their edges, and where its own levels pointed to a narrower gap. So a place that symmetry doesn't fix is usually taken from those bands, and is only rough.", "The change that spin–orbit coupling makes to the gap is from HSE06 made self-consistent with it.", "In our tests on 16 gaps under 4 eV, HSE06 with the coupling was 0.2 eV narrower than measured on average, and it can be 1 eV narrower in an ionic crystal.", "Coordinates of k are in the reciprocal axes of the conventional cell."], "structure": {"cell": {"a": 4.8, "c": 16.592}, "sites": [["Pb", "3a", 0, 0, 0], ["Ge", "3b", 0, 0, 0.5], ["B", "6c", 0, 0, 0.2284], ["O", "18f", 0.0202, 0.4186, 0.8997]], "relaxed_in": "r²SCAN", "starting_structure": "a calculated one, made by putting other elements into a structure from the Materials Project or the Crystallography Open Database and relaxing it with the learned potential PET-OMat"}, "values": {"band_gap_eV": 5.44, "gap_type": "indirect", "valence_top_at": "near k = (0.29, 0.09, 1.33)", "conduction_bottom_at": "zone-boundary point k = (0, 0, 1.5)", "least_direct_gap_eV": 6.04, "least_direct_gap_at": "near k = (0.29, −0.09, 0.44)", "band_gap_with_spin_orbit_eV": 5.18, "least_direct_gap_with_spin_orbit_eV": 5.46}, "ground_state": {"method": "r²SCAN", "program": "dft", "energy_above_hull_meV_per_atom": 26, "band_gap_eV": 4.51, "band_gap_with_spin_orbit_eV": 4.31, "magnetic_order": "none"}, "run_times": {"this_property": ["HSE06 single point with band energies, 2 runs (10 atoms, bands at 5 k-points): 13 s (36 k-points) and 24 s (4×4×4 k-mesh) on 16 vCPUs (Intel Xeon).", "HSE06+SOC single point with band energies (10 atoms, 36 k-points, bands at 5 k-points): 96 s on 16 vCPUs (Intel Xeon).", "Together these used 35 vCPU-minutes."]}}